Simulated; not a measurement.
{"formula": "CoRh2Se4", "space_group": "C2/m", "property": "surface energy and work function", "of": {"face": "(2 0 -1)", "termination": "Se, with Rh at 0.28 Å, Se at 0.54 Å and Co at 1.65 Å beneath it as cut"}, "method": {"name": "r²SCAN on a slab", "program": "dft", "known_error": "In our r²SCAN tests on four faces of Fe and Ni, work functions were 0.25 to 1.0 eV too low, and Fe's mean surface energy matched measurement; other magnets' are untested."}, "notes": ["The slab was started in the crystal's magnetic order, and no other was tried at the face.", "The surface stress is rough: in our test on one face of a metal, it went from 0.8 to 1.9 N/m with the mesh and the thickness.", "The moments are sizes, for each element's outermost atoms, however deep those lie. Each is within a sphere whose radius is about 0.4 of its atom's shortest bond, so a change in that bond at the face changes the value by that alone.", "The cut breaks 8.6 Rh–Se (2.55 Å) bonds per nm², for the two new faces together.", "The slab is bare and stoichiometric. A learned potential (PET-OMat) chose its cut and starting positions, from which r²SCAN relaxed it. A reconstruction may have been missed, and no other thickness was tried.", "The remaining notes are on the crystal's structure and ground state.", "A real form can lie above another if it is made at high pressure or temperature. DFT can also misrank two forms, as r²SCAN puts rutile above anatase, and hcp Co above bcc.", "A non-collinear magnetic order, of which none was calculated, may be lower.", "r²SCAN can give a metal moments that are too large, or that the real one lacks, and can choose the wrong order."], "caution": "The crystal's structure or ground state is in some doubt; see the notes after the results.", "values": {"surface_energy_J_per_m2": 0.5, "work_function_eV": 4.99, "tensile_surface_stress_averaged_over_directions_N_per_m": 0.8, "outer_atoms_move_out_from_slab_middle_A": {"Se": -0.04}, "moment_within_spheres_of_topmost_atoms_μB": {"Co": 2.13}, "their_moment_within_spheres_in_the_crystal_μB": {"Co": 2.19}}, "structure": {"cell": {"a": 12.608, "b": 3.728, "c": 6.479, "beta": 121.24}, "sites": [["Co", "2a", 0, 0, 0], ["Rh", "4i", 0.2553, 0, 0.265], ["Se", "4i", 0.1294, 0, 0.4578], ["Se", "4i", 0.3689, 0, 0.034]], "relaxed_in": "r²SCAN", "starting_structure": "a calculated one from the Materials Project", "slab": {"atoms": 28, "thickness_A": 11.1, "surface_cell": {"a": 6.54, "b": 7.46, "gamma": 73.5}}}, "ground_state": {"method": "r²SCAN", "program": "dft", "energy_above_hull_meV_per_atom": 34, "magnetic_order": "antiferromagnetic"}, "notes_on_the_results": {"notes": ["The remaining notes are on the crystal's structure and ground state.", "The crystal lies 34 meV per atom above another structure of this formula, one from our own calculations in space group Fd-3m.", "The ground state's bands, in r²SCAN, touch or overlap only slightly, and that functional can close a real gap."]}, "run_times": {"this_property": ["The learned potential PET-OMat, first guess at the structure, which DFT may not use (14 atoms): 12 s on 4 vCPUs (AMD EPYC).", "The learned potential PET-OMat, screening and relaxations of candidate slabs, 3 runs (at most 96 atoms): from 61 s (1 face) to 5.9 min (16 faces) on 16 vCPUs, summing to 8.1 min.", "r²SCAN relaxation in a fixed cell, 5 runs (28 atoms, spin-polarised, cell with vacuum): from 62 s (30 k-points, 7 steps) to 6.5 min (30 k-points, 15 steps) on 16 vCPUs (AMD EPYC), summing to 13 min.", "r²SCAN single point, 8 runs (spin-polarised): from 78 s (14 atoms, 832 k-points) to 3.1 min (28 atoms, 72 k-points, cell with vacuum) on 16 vCPUs (AMD EPYC), summing to 16 min.", "r²SCAN single point with band energies (28 atoms, 64 k-points, bands at 20 k-points, spin-polarised, cell with vacuum): 3.5 min on 16 vCPUs (AMD EPYC).", "Together these used 11 vCPU-hours.", "These runs were for 5 cuts of its faces together."]}}